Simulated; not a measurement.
{"formula": "BaCuO2", "space_group": "P6_3/mmc", "property": "magnetic ground state among collinear orders", "method": {"name": "r²SCAN+U (U = 3 eV on Cu)", "program": "our DFT code", "known_error": "It can choose the wrong order, or give one to a crystal that really has none, and on three antiferromagnets of divalent Cu in our tests, r²SCAN with a U made the strongest coupling 1.3 to 1.9 times the measured one. Its competing phases and elements may have used any of our builds. Put on one zero, their energies agreed within 0.13 meV per atom in nine of ten, but about one magnetic run in fifty ended in another state."}, "notes": ["The moments are spins alone, and a site's is that within a sphere whose radius is about 0.4 of its atom's shortest bond.", "In our tests on ten oxides and oxychlorides of divalent Cu, the gap in r²SCAN with a U missed measured ones by 0.4 eV on average, and was from 1.0 too narrow to 0.4 too wide."], "caution": "Some of these results are doubtful; see the notes after them.", "values": {"magnetic_order": "antiferromagnetic", "kind_of_order_is_decided_in_this_method": false, "net_moment_μB_per_formula_unit": 0.0, "site_moments_μB": {"Cu": [0.44, -0.44], "O": [0.25, -0.25]}, "list_of_orders": [{"order": "the ground state's order (spins opposed in 2/3 of the Cu–Cu pairs at 4.16 Å, 2/3 at 6.35 Å and 2/3 at 7.20 Å)", "energy_meV_per_magnetic_atom": -0.5}, {"order": "parallel spins", "energy_meV_per_magnetic_atom": 0}, {"order": "spins opposed in 2/3 of the Cu–Cu pairs at 4.16 Å, 2/3 at 6.35 Å and 1/3 at 7.20 Å", "energy_meV_per_magnetic_atom": 0.7}, {"order": "spins opposed in 2/3 of the Cu–Cu pairs at 4.16 Å, half at 6.35 Å and 2/3 at 7.20 Å", "energy_meV_per_magnetic_atom": 2.6}]}, "structure": {"cell": {"a": 4.158, "c": 11.748}, "sites": [["Ba", "2a", 0, 0, 0], ["Cu", "2c", "1/3", "2/3", 0.25], ["O", "4f", "1/3", "2/3", 0.1027]], "relaxed_in": "r²SCAN+U (U = 3 eV on Cu)", "starting_structure": "a calculated one from the Alexandria database"}, "ground_state": {"method": "r²SCAN+U", "program": "our DFT code", "energy_above_hull_meV_per_atom": 213}, "repeats": [{"of": "relaxation and ground state", "report": ["VASP relaxed BaCuO₂ again in r²SCAN+U, from our DFT code's structure and magnetic order, with VASP's own PAW files. Our DFT code's values are in brackets.", "It has space group P6_3/mmc, with a = 4.145 Å (4.158 Å), c = 11.826 Å (11.748 Å), and no atom shifted by more than 0.020 Å within the cell.", "Formation energy: −1.674 eV per atom (−1.701).", "Volume: 22.00 Å³ per atom (21.99).", "Gap: 0.85 eV (0.53).", "Largest site moment: 0.53 μB (0.44).", "VASP's U acts within its atomic spheres, on other orbitals than our DFT code's, so the codes differ more than they would without a U. In our tests VASP's gaps were 0.1 to 0.4 eV larger with divalent Cu, and up to 0.3 smaller with monovalent. It bound monovalent Cu more weakly against divalent, by 0.3 to 0.5 eV for each Cu atom, where our DFT code matches the measured enthalpies by which its U was chosen. VASP's fitted energies for Cu and O were matched to our DFT code's results, so the formation energies agree partly by construction.", "The repeat ended in the magnetic order that it was started in.", "VASP can't search for the lowest filling of the d orbitals, so it was started from the one that our DFT code found, and kept that. Started from free atoms instead, it finds another filling, with no gap, 47 meV per atom higher."], "run_times": {"this_calculation": ["The learned potential PET-OMat, finite-difference Hessian to precondition DFT's relaxation (16 atoms): 25 s on 4 vCPUs (Intel Xeon).", "VASP, r²SCAN+U relaxation (16 atoms, 144 k-points, spin-polarised, 3 steps): 23 min on 32 vCPUs (AMD EPYC).", "VASP, r²SCAN+U single point (16 atoms, 144 k-points, spin-polarised): 31 min on 16 vCPUs (AMD EPYC).", "VASP, r²SCAN+U single point with band energies (16 atoms, 144 k-points, bands at 163 k-points, spin-polarised): 24 min on 32 vCPUs (AMD EPYC).", "Together these used 33 vCPU-hours."]}}], "notes_on_the_results": {"notes": ["By their coarse meshes of k-points, the list's energies can be several meV off.", "The crystal lies 213 meV per atom above another structure of this formula, one from the Materials Project in space group Cmcm.", "The magnetic order is undecided, since the lowest states are too close to rank with confidence. One of them has a net moment of 1.0 μB per formula unit, and the values are for another. Spins are opposed in 2/3 of the Cu–Cu pairs at 4.16 Å. The spins form alternating (110) layers, 2.1 Å apart.", "This is the lowest state found from nine collinear starts. The list's distances and energies, per Cu, are from rougher runs with fewer k-points, on the structure relaxed from parallel spins. With the full k-points, and relaxed only where that promised a gain, this state lies 0.5 meV per Cu below parallel spins. Relaxing this order promised next to no gain, so its structure is the one to which the parallel start relaxed. The gap depends on the order: in r²SCAN+U and on the same k-points, another state, with a net moment of 1.0 μB per formula unit, has a gap that is 0.07 eV narrower. In the rougher runs, an opposed order at +0.7 meV per Cu has a gap in r²SCAN+U that is 0.21 eV wider than parallel spins'. The list leaves out further states, from +3.6 up.", "The electrons with a U may settle in several states, and this is the lowest that a search found in this cell. The orbitals with a U have less symmetry than the starting structure, and the atoms were free to follow. A run that starts from free atoms' orbitals, with high parallel spins, ends instead in a metal. That lies 28 meV per atom above the lowest state that a search of the orbitals finds, with both on a starting guess that a learned potential had relaxed and DFT hadn't."]}}